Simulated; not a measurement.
{"formula": "ZnGeAs2", "space_group": "R3m", "property": "orbital make-up of the electronic states", "method": {"name": "r²SCAN, with Löwdin's projections of the states", "program": "our DFT code", "known_error": "In our tests on 61 crystals, our DFT code and VASP agreed within 0.05 eV on a centre and 1 point on a share nine times in ten, but another choice of orbitals often changes a share by 10 to 60% of itself, and typically moves a centre by 0.1 eV, or by 0.3 for an early metal's d and 0.7 for a metal's p."}, "notes": ["Our DFT code projects the states on free atoms' orbitals, made orthogonal by Löwdin's method, and our own script averages over energy, so counts and shares are approximate.", "A shell's centre is the mean energy of the middle 80% of its filled states, over all its element's atoms, and its marks are the means around their 10% and 90% points. Its count includes its share of the bonds, so a formally empty shell has one too.", "In our tests against measurement (in arXiv:1505.05245 and arXiv:2007.11150), r²SCAN put the d states of Zn and Cd 1.6 to 3.2 eV too high.", "Energies are from the Fermi level, and states are counted down to −17 eV. A shell may have gaps between its marks, so its centre is a mean and needn't be a level. Weight in a distant band can pull a mark far out, and the centre too.", "Densities of states are of both spins, and are converged to about 5%, except beside narrow peaks and in dips. Those at the Fermi level are averaged over about 0.1 eV, so beside a steep edge they take in its tail.", "The rest of the states lies in shells that aren't named, such as most elements' outer s, or in no orbital, as between the atoms. Most metals' empty p shells aren't projected on, so their neighbours' counts and shares take in part of that weight."], "values": {"filled_shells": {"Zn 3d": {"electrons_per_atom": 10.0, "centre_eV": -7.18, "lower_mark_eV": -7.4, "upper_mark_eV": -6.8}, "Ge 4s": {"electrons_per_atom": 1.4, "centre_eV": -9.71, "lower_mark_eV": -13.3, "upper_mark_eV": -6.0}, "Ge 4p": {"electrons_per_atom": 2.4, "centre_eV": null, "lower_mark_eV": null, "upper_mark_eV": -2.4}, "As 4s": {"electrons_per_atom": 1.7, "centre_eV": -11.27, "lower_mark_eV": -13.1, "upper_mark_eV": -5.5}, "As 4p": {"electrons_per_atom": 3.9, "centre_eV": -3.32, "lower_mark_eV": -7.2, "upper_mark_eV": -1.1}}, "states_at_the_fermi_level_per_eV_per_atom": 0.12, "mean_states_per_eV_per_atom_in_ranges_from_the_fermi_level": {"−1.5 to 0 eV": 0.27, "−0.3 to 0 eV": 0.13, "0 to 0.3 eV": 0.11, "0 to 1.5 eV": 0.25}, "shares_at_the_fermi_level_percent": {"As 4p": 66, "Ge 4p": 11, "Ge 4s": 10, "As 4s": 5, "Zn 3d": 3, "the rest": 5}, "states_at_the_fermi_level_per_eV_per_atom_of_its_element": {"Zn 3d": 0.013, "Ge 4s": 0.05, "Ge 4p": 0.052, "As 4s": 0.013, "As 4p": 0.16}}, "structure": {"cell": {"a": 4.02, "c": 19.518}, "sites": [["Zn", "3a", 0, 0, 0], ["Ge", "3a", 0, 0, 0.4839], ["As", "3a", 0, 0, 0.362], ["As", "3a", 0, 0, 0.8699]], "relaxed_in": "r²SCAN", "starting_structure": "a calculated one from the Materials Project"}, "ground_state": {"method": "r²SCAN", "program": "our DFT code", "energy_above_hull_meV_per_atom": 72, "magnetic_order": "none"}, "notes_on_the_results": {"notes": ["Part of Ge 4p lies far down, among the s bands, which pull its lower mark down to −11.9 eV, and can pull its centre too, which comes out at −5.02 eV, so neither is given as a value.", "Within 1.5 eV of the Fermi level the density of states, per eV and atom and averaged over about 0.1 eV, is highest (0.52) at the lower end of that range. Within 1.5 eV of the Fermi level it is lowest (0.10) at +0.05 eV.", "The remaining notes are on the crystal's structure and ground state.", "The crystal lies 72 meV per atom above another structure of this formula, a measured one (COD 2310650) in space group I-42d."]}, "run_times": {"this_property": ["Our DFT code, r²SCAN single point with density of states (4 atoms, 10×10×10 k-mesh, 19×19×19 k-mesh for the density of states): 18 s on 16 vCPUs (AMD EPYC)."]}}